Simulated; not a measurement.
{"formula": "RbSc2Cl6", "space_group": "C2/m", "property": "magnetic ground state among collinear orders", "method": {"name": "r²SCAN+rVV10", "program": "dft", "known_error": "On insulators without a U in our tests, it told rightly whether a magnet has a net moment or is an antiferromagnet in 124 of 135, missed measured ordered moments by 0.4 μB on average, and gave an order to 9 of 22 that really have none. Its competing phases and elements may have used any of our builds. Put on one zero, their energies agreed within 0.13 meV per atom in nine of ten, but about one magnetic run in fifty ended in another state."}, "notes": ["The moments are spins alone, and a site's is that within a sphere whose radius is about 0.4 of its atom's shortest bond.", "Without a U, the gap in r²SCAN+rVV10 of a compound with moments on an open d shell can be several times too narrow."], "caution": "Some of these results are doubtful; see the notes after them.", "values": {"magnetic_order": "antiferromagnetic", "kind_of_order_is_decided_in_this_method": true, "net_moment_μB_per_formula_unit": 0.0, "site_moments_μB": {"Sc": [0.32, -0.32]}, "list_of_orders": [{"order": "the ground state's order (spins opposed in 2/3 of the Sc–Sc pairs at 3.72 Å and none at 7.44 Å)", "energy_meV_per_magnetic_atom": -5.2}, {"order": "spins opposed in 2/3 of the Sc–Sc pairs at 3.72 Å and 2/5 at 7.44 Å", "energy_meV_per_magnetic_atom": -5.2}, {"order": "parallel spins", "energy_meV_per_magnetic_atom": 0}, {"order": "spins opposed in none of the Sc–Sc pairs at 3.72 Å and 2/5 at 7.44 Å", "energy_meV_per_magnetic_atom": 0.1}]}, "structure": {"cell": {"a": 6.482, "b": 10.959, "c": 7.494, "beta": 92.15}, "sites": [["Rb", "2a", 0, 0, 0], ["Sc", "4h", 0, 0.3472, 0.5], ["Cl", "4i", 0.3736, 0, 0.7196], ["Cl", "8j", 0.1714, 0.178, 0.3136]], "relaxed_in": "r²SCAN+rVV10", "starting_structure": "a calculated one from the Alexandria database"}, "ground_state": {"method": "r²SCAN+rVV10", "program": "dft", "energy_above_hull_meV_per_atom": 21}, "notes_on_the_results": {"notes": ["By their coarse meshes of k-points, the list's energies can be several meV off.", "The crystal's relaxation began in space group P-31m with 9 atoms in the primitive cell, and didn't keep that symmetry.", "Spins are parallel out to 3.35 Å, and opposed in all of the Sc–Sc pairs at 3.88 Å. The spins form alternating (100) layers, 3.2 Å apart.", "This is the lowest state found from 13 collinear starts. The list's distances and energies, per Sc, are from rougher runs with fewer k-points, on the structure to which parallel spins first relaxed. With the two compared states relaxed and with the full k-points, this state lies 1.7 meV per Sc below parallel spins. The list leaves out further states, from +10.6 up. In the list, the states at 0 and +0.1 are metals.", "The starting structure's symmetry leaves electrons in a partly filled degenerate level, which this order's lower symmetry splits. Parallel spins weren't found with the same distortion, so the small difference between the two may hold more than a coupling of the spins."]}}